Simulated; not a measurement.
{"formula": "Mn5Co2", "space_group": "R-3m", "property": "Bader charges", "method": {"name": "r²SCAN, with Bader's analysis of the density", "program": "our DFT code", "known_error": "In our tests on over 100 crystals, our DFT code's and VASP's mean charges of an element differed by 0.01 e in the median, and by about 0.3 e at most, in perchlorates, where our DFT code's match a calculation with all the electrons."}, "notes": ["Sites are numbered by element in the order of the structure's list, and are given only where an element's atoms differ by 0.05 e or more.", "A Bader charge is not an oxidation state: in a salt it's usually smaller, and in an alloy it also counts how the atoms share the space.", "Our own script averages the atoms' charges, and gives any maximum of the density on a bond between two like atoms of a non-metal or metalloid to those atoms.", "Electrons between the atoms, as in an electride, count as an atom's unless the density has a maximum there.", "The remaining notes are on the crystal's structure and ground state.", "r²SCAN puts the magnetic metals Cr, Fe and Co too low in energy beside many of their compounds, so one that has been made can seem unstable, most of all where that element is among its competing phases.", "r²SCAN can give a metal moments that are too large, or that the real one lacks, and can choose the wrong order.", "r²SCAN's large moments on Mn made several metals' volumes over 5% too large in our tests."], "caution": "The crystal's structure or ground state is in some doubt; see the notes after the results.", "values": {"mean_charges_e": {"Mn": 0.22, "Co": -0.55}, "charges_of_unlike_sites_e": {"Mn1": 0.37, "Mn2": 0.11, "Mn3": 0.25}, "mean_basin_volumes_Å3": {"Mn": 12.4, "Co": 13.7}}, "structure": {"cell": {"a": 4.172, "c": 17.743}, "sites": [["Mn", "3a", 0, 0, 0], ["Mn", "6c", 0, 0, 0.1412], ["Mn", "6c", 0, 0, 0.4236], ["Co", "6c", 0, 0, 0.2836]], "relaxed_in": "r²SCAN", "starting_structure": "a calculated one from the Alexandria database"}, "ground_state": {"method": "r²SCAN", "program": "our DFT code", "energy_above_hull_meV_per_atom": 65, "magnetic_order": "antiferromagnetic"}, "notes_on_the_results": {"notes": ["The remaining notes are on the crystal's structure and ground state.", "The crystal's relaxation moved far from the starting structure.", "The crystal's relaxation began in space group C2/c with 14 atoms in the primitive cell, and ended within 0.03 Å of the higher symmetry of space group R-3m."]}, "run_times": {"this_property": ["Our DFT code, r²SCAN single point with Bader charges (28 atoms, 252 k-points, spin-polarised): 2.3 min on 16 vCPUs (AMD EPYC)."]}}